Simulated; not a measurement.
{"formula": "TlCoF3", "space_group": "Pm-3m", "property": "refractive index and optical absorption", "method": {"name": "r²SCAN+U by independent particles, moved to HSE06's gap, without excitons, local fields, phonons or spin–orbit coupling", "program": "dft", "known_error": "We have no test on magnets, and in our tests on 54 other crystals with direct gaps over 1.2 eV, it missed the refractive index measured below the gap by 3% on average."}, "notes": ["Those differ slightly, which adds to the error of any difference between the runs, and can by itself fail a check.", "In a magnet one shift for all transitions is crude, and those within an ion's own shell, which colour many such crystals, are missing. Its magnetic order, with its orbitals, has less symmetry than the given structure, and so adds to any difference between polarisations. Domains, or warmth, would average that part out. If p, d or f levels of Tl form a band edge, spin–orbit coupling mixes them, which can brighten a weak or forbidden transition, though not one that parity forbids, and can shrink the spread between polarisations.", "The onsets share the error of HSE06's gap. In our tests on 44 magnetic insulators of 3d metals, HSE06 missed the measured gap, mostly an edge of absorption, by 0.7 eV on average, and was usually too wide.", "The remaining notes are on the crystal's structure and ground state.", "In our tests on five chlorides and bromides, the gap in r²SCAN with a U was up to 1.5 eV too narrow. We have tested no fluoride, whose gap may be several eV too narrow.", "r²SCAN+U can choose the wrong magnetic order, or give one to a crystal that really has none."], "values": {"refractive_index_at_long_wavelengths": 1.82, "electronic_permittivity": 3.32, "refractive_index_at_589_nm": 1.86, "abbe_number": 35, "onset_of_direct_absorption_at_1_per_μm_eV": 5.16, "onset_above_band_gap_eV": 0.39, "onset_of_direct_absorption_at_10_per_μm_eV": 5.34, "direct_absorption_at_589_nm_per_μm": 0, "efficiency_of_an_ideal_solar_cell_0.5_μm_thick_by_direct_absorption_percent": 0.0}, "structure": {"cell": {"a": 4.136}, "sites": [["Tl", "1a", 0, 0, 0], ["Co", "1b", 0.5, 0.5, 0.5], ["F", "3c", 0, 0.5, 0.5]], "relaxed_in": "r²SCAN+U (U = 2.3 eV on Co)", "starting_structure": "a calculated one from the Materials Cloud three-dimensional crystals database, as copied in the data set Massive Atomic Diversity"}, "ground_state": {"method": "r²SCAN+U", "program": "dft", "energy_above_hull_meV_per_atom": 0, "magnetic_order": "antiferromagnetic"}, "notes_on_the_results": {"notes": ["Every transition is moved up by 0.85 eV, which makes the least direct gap 4.76 eV, as in HSE06. That is also its band gap.", "The transition across r²SCAN+U's least direct gap is forbidden or nearly so: its Kane energy 2|p|²/m is under 0.01 eV. The first transition at that point whose mean Kane energy is 1 eV or more lies 0.49 eV higher.", "Direct absorption that is under 1 per μm, but can still matter in a thick piece, begins at the least direct gap of 4.76 eV.", "Some polarisation reaches 1 per μm at 5.13 eV, and at 5.22 eV all of them do, a spread of 0.08 eV.", "Up to 12 eV, the mean ε₂, smoothed, has peaks of 1.2 at 5.8 eV, 6.3 at 7.1 eV, 5.7 at 9.5 eV and 1.7 at 11.3 eV."]}, "run_times": {"this_property": ["HSE06 single point with band energies, 2 runs (10 atoms, 50 k-points, bands at 2 k-points, spin-polarised): 64 s to 2.0 min each on 16 vCPUs (AMD EPYC).", "PBEsol+U single point (10 atoms, 16 k-points, spin-polarised): 7 s on 4 vCPUs (AMD EPYC).", "PBEsol+U search for the lowest filling of the orbitals (10 atoms, 16 k-points, spin-polarised, light settings): 36 s on 4 vCPUs (AMD EPYC).", "PBEsol+U single point, 3 runs (10 atoms, 16 k-points, spin-polarised): 5 to 6 s each on 4 vCPUs (AMD EPYC), summing to 17 s.", "r²SCAN+U single point with independent-particle optics, 2 runs (10 atoms, 7×7×7 k-mesh, spin-polarised): 24 s (1 k-point for the optics, 28 empty bands) and 4.0 min (41 empty bands) on 4 vCPUs (AMD EPYC).", "Together these used 71 vCPU-minutes."]}}